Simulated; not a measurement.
{"step": "CH2C(C)CH* → CH2C(C)C* + H*", "face": "Ru(10-15)", "about": "Part of a network of reactions for the thermal atomic layer deposition of Ru on itself. The slab was cut from the crystal at rev-vdW-DF2's lattice (a = 2.711, c = 4.276 Å), and is 7.2 Å thick, with its lowest 50% of atoms held. It has narrow (0001) terraces, between steps of both close-packed sorts. In rev-vdW-DF2's tests of this slab with Cl, CO and an adatom, a finer k-mesh than the energies' moved an energy of adsorption by up to 0.01 eV (0.6%), a wider cell (where the site was the same) by 0.01 eV (0.6%), and more held layers by 0.13 eV (7.0%), where the percentages are of those energies' mean size.", "method": "Plane-wave PAW DFT in our DFT code. rev-vdW-DF2 made the structures and vibrations, from starts that learned potentials proposed, and r²SCAN+rVV10, optB88-vdW and RPBE are single points on those structures. optB88-vdW is close kin to rev-vdW-DF2, so their agreement shows little, and RPBE has no dispersion, so it binds large fragments too weakly. A star marks what is adsorbed. Each fragment is alone in its cell on a clean face, where a film that grows is crowded and rough. Energies are electronic, with no zero-point energy unless they say so. The slab is Ru80, with its lowest 40 atoms held, in a cell of 1.35 nm² by 22.5 Å, with a dipole correction. Its k-mesh is 2×2 shifted for structures and 3×3 for energies, which are extrapolated from a Gaussian smearing of 0.2 eV. Each energy had a search for lower electronic states. rev-vdW-DF2's also tested for a magnet, and the other methods have spin only where it found one. Wavenumbers are with the slab held still, so by the reduced mass the stretch of a bond to one of its atoms is too low, by up to about half where that atom is much the lighter. Reactants and products are each at their lowest found, and apart, from runs that aren't among those timed here. Atoms count as bonded within 1.22 times the sum of their covalent radii plus 0.1 Å, and hollows of different stacking aren't told apart.", "search": "The learned potential PET-MAD began 18 scans and 40 guesses with the bonds half made, and refined the lowest, which it also tried at 24 other places. Another learned potential climbed from 32 copies of the lowest tops. DFT tried 3 of the lowest paths, and a lower one may exist. Moves between sites and conformers are taken to be faster than the step. One calculator jumped between all these structures, which is the likely cause of any warning on its trajectory's energy.", "known_errors": ["Against 15 barriers of small molecules on Ru, Rh, Ir and NiAl, derived from measurements (three are those of functionals that match molecular beams, one of them RPBE), the mean absolute error was 0.41 eV (46% of the mean size) in rev-vdW-DF2, 0.50 (55%) in r²SCAN+rVV10, 0.35 (39%) in optB88-vdW and 0.16 (18%) in RPBE. On average rev-vdW-DF2 put the 7 from the gas 0.56 eV (77%) too low, the 5 splittings on the surface 0.29 eV (31%) too low and the 3 recombinations 0.28 eV (22%) too high. In rev-vdW-DF2, 29 differences between them of over 0.2 eV (0.87 on average) were 58% off, and 86% had the right sign. So rev-vdW-DF2 missed our pass mark (0.2 eV and 25%, with differences under 50% off and 85% right in sign). RPBE met it. Trends between faces are barely tested. No measured case had a halogen, a precursor or a large ligand, or was on Mo or a silicide.", "A random 162 steps were searched again on PET-MAD alone, about three times as hard and from another seed. In rev-vdW-DF2 its top was over 0.1 eV lower (about 14% of a typical barrier) in 24, and that much higher in 11. Only 10 of the lower ones were converged saddles that lead to the products, and those were at most 0.5 eV lower.", "As a test of the program alone, VASP made r²SCAN+rVV10 single points on the same structures for 1099 steps of smaller fragments without spin. Its barriers differed from our DFT code's by a mean 0.004 eV (0.6% of their mean size), and by at most 0.03."], "outcome": "The top is a saddle that was converged on DFT's forces, with a negative curvature along its mode. DFT relaxations from its two sides gave the structures before and after it. Those could stop at 0.05 eV/Å, so either may be a shelf and no true minimum.", "top_above_the_reactants_eV": {"rev-vdW-DF2": 0.54, "r²SCAN+rVV10": 0.5, "optB88-vdW": 0.66, "RPBE": 0.69, "range": "0.19 eV, 32% of their mean size (0.16 eV without RPBE)"}, "reaction_energy_eV": {"rev-vdW-DF2": -0.11, "r²SCAN+rVV10": -0.21, "optB88-vdW": -0.01, "RPBE": 0.01, "range": "0.22 eV, of values near zero (0.20 eV without RPBE)", "signs": "too near zero to tell"}, "rates": {"about": "By transition-state theory, at kT/h over the highest in free energy of the top and the two sides, with no tunnelling, diffusion or count of equivalent paths. Where two fragments meet, a constant is per site, and is to be multiplied by both coverages. The adsorbate's atoms vibrate harmonically on a rigid slab, with imaginary modes and those under 50 cm⁻¹ raised to that, which understates the entropy of what is loosely bound.", "°C": [200, 300, 400], "forward": {"rev-vdW-DF2_zero_point_change_to_the_top_eV": -0.16, "rev-vdW-DF2_prefactor_over_the_top_at_300_°C_per_s": "1.3e+13", "log10_rate_constant_per_s": {"rev-vdW-DF2": [9.0, 9.8, 10.3], "r²SCAN+rVV10": [9.4, 10.1, 10.6], "optB88-vdW": [7.7, 8.7, 9.4], "RPBE": [7.4, 8.5, 9.2], "range": [2.0, 1.6, 1.4], "range_without_RPBE": [1.7, 1.4, 1.2]}}, "backward": {"rev-vdW-DF2_zero_point_change_to_the_top_eV": -0.02, "rev-vdW-DF2_prefactor_over_the_top_at_300_°C_per_s": "8.9e+12", "log10_rate_constant_per_s": {"rev-vdW-DF2": [6.2, 7.4, 8.3], "r²SCAN+rVV10": [5.6, 6.9, 7.9], "optB88-vdW": [6.0, 7.2, 8.1], "RPBE": [5.9, 7.2, 8.1], "range": [0.6, 0.5, 0.4], "range_without_RPBE": [0.6, 0.5, 0.4]}}}, "in_rev-vdW-DF2": {"apart": {"CH2C(C)CH*": "C to 3 Ru; C to 1 Ru (×2); C to 2 Ru", "CH2C(C)C*": "C to 4 Ru; C to 2 Ru; C to 3 Ru; C to 1 Ru", "H*": "H to 2 Ru"}, "along_the_path": {"before": {"eV_against_the_top_on_the_structures_mesh": -0.47, "parting_C3–H4_Å": 1.13, "bonded": "C to 4 Ru; C to 2 Ru; C to 3 Ru; C to 1 Ru"}, "top": {"eV_against_the_top_on_the_structures_mesh": 0.0, "parting_C3–H4_Å": 1.65, "bonded": "C to 4 Ru; C to 2 Ru; C to 3 Ru; H to 1 Ru; C to 1 Ru"}, "after": {"eV_against_the_top_on_the_structures_mesh": -0.57, "parting_C3–H4_Å": 2.8, "bonded": "C to 4 Ru; C to 2 Ru; C to 3 Ru; H to 3 Ru; C to 1 Ru"}}, "at_the_top": {"bonds_to_the_slab_Å": {"C1–Ru(s)": [1.98, 2.05, 2.41, 2.44], "C2–Ru(s)": [2.38, 2.44], "C3–Ru(s)": [2.0, 2.03, 2.15], "H4–Ru(s)": [1.68], "C5–Ru(s)": [2.16]}, "own_bonds_Å": {"C1–C2": 1.45, "C2–C3": 1.45, "C2–C5": 1.46, "C5–H6": 1.1, "C5–H7": 1.1}, "bader_charge_e": -1.12, "bader_charges_e": {"C1": -0.49, "C2": -0.04, "C3": -0.44, "H4": -0.06, "C5": -0.17, "H6": 0.03, "H7": 0.05}, "work_function_eV": {"clean": 4.87, "with_it": 4.72}, "d_band_centre_of_the_bonded_atoms_when_clean_eV": -1.46, "largest_move_of_a_slab_atom_Å": 0.16, "wavenumbers_cm-1": "807i 165 248 310 356 376 408 415 534 576 612 648 893 937 985 1197 1266 1383 1783 2974 3049", "structure_Å": "C1 0.00 0.00 0.21; C2 -0.64 1.14 0.85; C3 -1.97 1.37 0.33; H4 -2.57 2.78 0.95; C5 0.21 2.03 1.64; H6 -0.25 2.98 1.95; H7 0.80 1.55 2.43; Ru(s) -0.83 1.55 -1.49; Ru(s) -0.55 -1.15 -1.40; Ru(s) 1.49 1.87 -0.09; Ru(s) 1.73 -0.91 -0.11; Ru(s) -3.19 2.70 -0.61; Ru(s) -3.00 -0.01 -0.68"}}, "run_times": ["a search for a fragment's poses with the learned potential PET-MAD (87 atoms): 799 s on 16 vCPUs (Intel Xeon).", "a search for a step's saddles with the learned potential PET-MAD (87 atoms): 341 s on 16 vCPUs (AMD EPYC).", "rev-vdW-DF2 search for a saddle and its ends in our DFT code, with the learned potential PET-MAD choosing the steps, 2 runs (87 atoms): 586 to 756 s each on 16 vCPUs (AMD EPYC).", "rev-vdW-DF2 relaxation of a slab in our DFT code (80 atoms): 45 s on 16 vCPUs (AMD EPYC).", "rev-vdW-DF2 single point on a slab in our DFT code, with a search for lower electronic states, 3 runs (80 to 87 atoms): 29 to 643 s each on 16 vCPUs (AMD EPYC).", "r²SCAN+rVV10 single point on a slab in our DFT code, with a search for lower electronic states, 2 runs (80 to 87 atoms): 156 to 539 s each on 16 vCPUs (AMD EPYC, Intel Xeon).", "optB88-vdW single point on a slab in our DFT code, with a search for lower electronic states, 2 runs (80 to 87 atoms): 54 to 125 s each on 16 vCPUs (AMD EPYC).", "RPBE single point on a slab in our DFT code, with a search for lower electronic states, 2 runs (80 to 87 atoms): 37 to 82 s each on 16 vCPUs (AMD EPYC).", "searches for saddles and their ends with a learned potential, and not DFT (87 atoms): 22 s on one shared H100.", "rev-vdW-DF2 force constants of an adsorbate by finite differences in our DFT code, 2 runs (87 atoms): 418 to 501 s each on 16 vCPUs (AMD EPYC)."]}